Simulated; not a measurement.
{"formula": "ZnPdF6", "space_group": "R-3", "property": "band gap", "method": {"name": "HSE06, without phonons or spin–orbit coupling, but for the values that name the coupling", "program": "dft", "known_error": "We have no test on such crystals, and in our tests on nine compounds of Pd, Pt or Ir without moments, none an oxide, fluoride or chloride, HSE06 missed the measured gap by 0.3 eV on average, either way."}, "notes": ["If this gap lies between the filled and the empty d levels of Pd, excitations within that shell can absorb light far below it.", "Coordinates of k are in the reciprocal axes of the conventional cell."], "structure": {"cell": {"a": 4.953, "c": 13.65}, "sites": [["Zn", "3a", 0, 0, 0], ["Pd", "3b", 0, 0, 0.5], ["F", "18f", 0.0102, 0.3594, 0.2485]], "relaxed_in": "r²SCAN", "starting_structure": "a measured one from the Crystallography Open Database"}, "values": {"band_gap_eV": 3.87, "gap_type": "direct", "valence_top_at": "zone-boundary point k = (0, 0.5, 1)", "conduction_bottom_at": "zone-boundary point k = (0, 0.5, 1)", "least_direct_gap_eV": 3.87, "band_gap_with_spin_orbit_eV": 3.86}, "ground_state": {"method": "r²SCAN", "program": "dft", "energy_above_hull_meV_per_atom": 0, "band_gap_eV": 2.16, "magnetic_order": "none"}, "notes_on_the_results": {"notes": ["The gap with spin–orbit coupling is HSE06's, less the 0.01 eV that the coupling takes from the gap in r²SCAN on this structure."]}, "run_times": {"this_property": ["HSE06 single point with band energies (8 atoms, 100 k-points, bands at 1 k-point): 21 s on 16 vCPUs (AMD EPYC).", "r²SCAN+SOC single point with band energies (8 atoms, 100 k-points, with a search for the band edges): 16 s on 16 vCPUs (AMD EPYC).", "Together these used 9.9 vCPU-minutes.", "Of these, the runs added for a study of the band edges with spin–orbit coupling used 4.3 vCPU-minutes."]}}